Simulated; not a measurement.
{"subject": "A step of wet etching: the Si–N bond of Si(NH₂)₃–N(SiH₃)₂, attacked in water by F⁻, with 3 further water molecules", "context": "The cluster is a free molecule that stands for one site of silicon nitride, with no lattice to hold it. The etchant is met in ammonium fluoride and buffered HF. Clusters and etchants are crossed systematically, so this needn't be a workable etch, and one step's rate isn't a film's etch rate.", "cluster_smiles": "N[Si:1](N)(N)[N:2]([SiH3])[SiH3]", "etchant_smiles": "[F-:3]", "numbered_atoms": "1 is the centre, 2 leaves it, and 3 or an atom like it attacks. Protons on N, O, S and halogens are free to move, so the names are of the starting forms.", "total_charge": -1, "method": {"search": "A learned potential (OrbMol-v2), with a correction for the solvent that we fitted to DFT, searched at random for the complexes, intermediates and saddles, with protons passing directly or by way of the other molecules. It kept only paths on which the named etchant breaks the named bond, though a water may bind the centre too, and which leave the cluster's other bonds whole. So an attack by another of the molecules, on another bond or on a capping group may be faster. Most of that search ran on a quicker network that we taught to copy the potential, which then refined the lowest. All structures are closed shells, so no path by way of radicals, or of the solid's own electrons and holes, was searched.", "structures_and_vibrations": "B3LYP-D4 in PySCF, in a C-PCM continuum of water with SMD's radii (but at least 2 Å for metals), then converged the lowest candidates, followed each saddle downhill to both its ends by relaxations in short steps, and gave the vibrations, by differences of its forces. Its basis is def2-SVP on H to F, and def2-TZVP on heavier atoms without the main groups' f functions, with diffuse functions on N, chalcogens and halogens. Every structure, vibration and energy here is from DFT or beyond. ", "energies": "Final energies are single points by PySCF, in the def2-TZVPD basis with density fitting, in SMD's continuum of water at 25 °C, with SMD18's radii for Br and I and at least 2 Å for each metal. Elements past Kr have def2's scalar-relativistic core potentials, and there is no other relativity, no spin–orbit coupling and no counterpoise correction. The second continuum is C-PCM, with 1.2 times the van der Waals radii (1.32 Å for H, and at least 2.4 Å for metals) and no surface tensions. The values in a vacuum are on the same structures. There most ions with two or more negative charges don't bind their last electrons, which only the basis holds in. CCSD(T) is a composite estimate of its basis limit in a vacuum, with ωB97M-V's solvation energy added: Hartree–Fock in quadruple zeta, MP2's correlation extrapolated from triple and quadruple zeta (both by PySCF), and Psi4's DLPNO-CCSD(T) less its local MP2 in triple zeta, with its normal cut-offs, but for a tight one on pairs and looser ones on triples. The bases are jun-cc-pV(n+d)Z for H, B to F and Al to Cl, cc-pwCVnZ for the d block, and aug-cc-pwCVnZ less its highest diffuse shell for the heavier p block, with core potentials from Cu on. The d block's outer cores and the heavier p block's d shells are correlated, and other cores are frozen. On 14 small reactions of ours, the local approximation was 0.014 eV (0.6% of their mean size) from canonical CCSD(T) on average, and at most 0.04 eV (3%), and bound every complex a little too weakly.", "charges_and_bond_orders": "Charges, Wiberg's bond orders (both in intrinsic atomic orbitals) and frontier levels are ωB97M-V's in SMD. Atoms are numbered by their lines in that point's own structure, and angles are in degrees.", "free_energies": "A free energy adds to each method's energy the zero-point and thermal terms of a rigid rotor and harmonic oscillator, with Grimme's free-rotor entropy for soft modes, at 1 mol/L. Each state is the lowest arrangement that was found for it, with no symmetry number or entropy of conformers, so values are for one bond. Changes of conformer and of hydrogen bonds, the moves of protons away from an intermediate's centre or within the reactants' and products' complexes, and a metal's uptake of water are all taken to be fast.", "barriers_and_rates": "The barrier is the largest rise in free energy along the path, from the separate reactants, their complex, or any intermediate that is reached before that rise's top. B3LYP-D4, with estimated thermal terms, judges which minima off the path are so reached. But where such a minimum seemed deep enough to raise the barrier, and its way in lay within about 30 kJ/mol of that top, ωB97M-V at 25 °C settles it for all methods. Every method's barrier is along the path that is lowest by ωB97M-V, which needn't be its own lowest. Rates are Eyring's, with no tunnelling or recrossing. The continuum is that of pure water at 25 °C at every temperature, which is a rough stand-in for a hot or concentrated bath, and its own entropy is counted in the energy. Bringing molecules together costs a gas's entropy here, so a barrier from the separate reactants probably grows too fast with temperature, by roughly 15 kJ/mol in 100 K, and these rates give no reliable activation energy."}, "known_errors": "These calculations missed their check against measurements, in every method. On 31 measured rates of molecules in water, ωB97M-V's barriers are 13 kJ/mol (17%) off on average, which is over a hundredfold in rate. It orders 49 of 53 clearly different pairs of molecules' rates rightly, but its differences are about as far off as the measured ones are large. Against 19 etch rates of Si, Ge and their compounds, each taken as one site's barrier, it's 27 kJ/mol (30%) off, and orders only 16 of 21 clear pairs rightly, so it doesn't predict selectivities. Its 22 activation energies are 30 kJ/mol (51%) too low on average. No molecule tested an oxidation, fluoride's attack on Si, or any bond of Si or Ge but Si–O, and nothing tested HfO₂, ZrO₂, a low-k film or any III–V compound but AlN. For Si–N bonds, ωB97M-V's barriers are 38 kJ/mol (40%) too low on average against six etch rates of silicon nitride, and they wrongly make it faster than silica in dilute HF. In our own tests, three new searches in place of the one, with an earlier and less thorough way of following them up, moved 102 barriers by 4 kJ/mol (6%) on average, 13 of them by over 10, and by at most 26. Converging and vibrating the structures again in a triple-zeta basis on every atom moved 21 smaller cases' barriers by 1.2 kJ/mol (1.4%) on average, and by at most 4. The forces leave out the grid's response. Adding it, on a finer grid, moved 34 structures' free energies by 0.3 kJ/mol on average (0.4% of a typical barrier), and by at most 3.", "separate_reactants": {"about": "The zero of every level is the cluster alone at 1 mol/L, and the etchant together with its waters at 1 mol/L, each in the continuum.", "cluster": {"centre": "Si2", "centre's_charge": 1.73, "centre's_neighbours": [{"atoms": "Si2–N5", "group": "N(Si)(Si), which leaves", "length_ang": 1.753, "bond_order": 0.69, "charge": -1.33, "hydrogen_bonds_accepted": 0}, {"atoms": "Si2–N1", "group": "NH₂", "length_ang": 1.714, "bond_order": 0.82, "charge": -1.05, "hydrogen_bonds_accepted": 0, "angle_from_the_leaving_atom": 118}, {"atoms": "Si2–N3", "group": "NH₂", "length_ang": 1.719, "bond_order": 0.8, "charge": -1.04, "hydrogen_bonds_accepted": 0, "angle_from_the_leaving_atom": 104}, {"atoms": "Si2–N4", "group": "NH₂", "length_ang": 1.718, "bond_order": 0.8, "charge": -1.04, "hydrogen_bonds_accepted": 0, "angle_from_the_leaving_atom": 104}], "highest_filled_eV": -9.353, "lowest_empty_eV": 0.843}, "etchant_with_its_waters": {"molecules": "F⁻ + 3 H₂O", "highest_filled_eV": -11.043, "imaginary_modes_counted_as_real_per_cm": ["44i"]}}, "mechanism": "associative: the centre takes a new group, and the bond breaks afterwards", "lowest_path_found": [{"point": "the reactants' complex", "molecules": "Si₃H₁₂N₄ + F⁻ + 3 H₂O", "free_energy_at_25_C_kJ_per_mol": {"ωB97M-V": 28.4, "PBE0-D3(BJ)": 23.0, "r²SCAN-D4": 20.6, "LC-ωPBE-D3(BJ)": 30.0, "CCSD(T)": 30.5, "ωB97M-V in C-PCM": 34.6}, "energy_without_thermal_terms_by_ωB97M-V_kJ_per_mol": -37.4, "centre": "Si2", "centre's_charge": 1.74, "centre's_neighbours": [{"atoms": "Si2–N5", "group": "N(Si)(Si), which leaves", "length_ang": 1.75, "bond_order": 0.71, "charge": -1.33, "hydrogen_bonds_accepted": 0}, {"atoms": "Si2–N1", "group": "NH₂", "length_ang": 1.731, "bond_order": 0.77, "charge": -1.02, "hydrogen_bonds_accepted": 1, "angle_from_the_leaving_atom": 111}, {"atoms": "Si2–N3", "group": "NH₂", "length_ang": 1.704, "bond_order": 0.84, "charge": -1.04, "hydrogen_bonds_accepted": 0, "angle_from_the_leaving_atom": 105}, {"atoms": "Si2–N4", "group": "NH₂", "length_ang": 1.731, "bond_order": 0.78, "charge": -1.02, "hydrogen_bonds_accepted": 1, "angle_from_the_leaving_atom": 115}], "imaginary_modes_counted_as_real_per_cm": ["59i"]}, {"point": "saddle 1", "what": "Between the two ends of its descents, Si2–F8 forms.", "unstable_mode_per_cm": "93i", "that_mode_mostly_changes": ["Si2–F8"], "free_energy_at_25_C_kJ_per_mol": {"ωB97M-V": 53.2, "PBE0-D3(BJ)": 60.3, "r²SCAN-D4": 50.2, "LC-ωPBE-D3(BJ)": 62.9, "CCSD(T)": 59.4, "ωB97M-V in C-PCM": 56.4}, "energy_without_thermal_terms_by_ωB97M-V_kJ_per_mol": -20.2, "centre": "Si2", "centre's_charge": 1.71, "centre's_neighbours": [{"atoms": "Si2–N5", "group": "N(Si)(Si), which leaves", "length_ang": 1.766, "bond_order": 0.68, "charge": -1.32, "hydrogen_bonds_accepted": 0}, {"atoms": "Si2–N1", "group": "NH₂", "length_ang": 1.76, "bond_order": 0.73, "charge": -0.98, "hydrogen_bonds_accepted": 1, "angle_from_the_leaving_atom": 117}, {"atoms": "Si2–N3", "group": "NH₂", "length_ang": 1.731, "bond_order": 0.8, "charge": -1.04, "hydrogen_bonds_accepted": 0, "angle_from_the_leaving_atom": 118}, {"atoms": "Si2–N4", "group": "NH₂", "length_ang": 1.775, "bond_order": 0.7, "charge": -1.04, "hydrogen_bonds_accepted": 0, "angle_from_the_leaving_atom": 97}, {"atoms": "Si2–F8", "group": "F", "length_ang": 2.132, "bond_order": 0.22, "charge": -0.63, "hydrogen_bonds_accepted": 2, "angle_from_the_leaving_atom": 82}]}, {"point": "intermediate 1", "what": "an adduct", "molecules": "Si₃H₁₂N₄F⁻ + 3 H₂O", "free_energy_at_25_C_kJ_per_mol": {"ωB97M-V": 49.5, "PBE0-D3(BJ)": 46.9, "r²SCAN-D4": 37.9, "LC-ωPBE-D3(BJ)": 56.9, "CCSD(T)": 52.1, "ωB97M-V in C-PCM": 49.2}, "energy_without_thermal_terms_by_ωB97M-V_kJ_per_mol": -38.6, "centre": "Si2", "centre's_charge": 1.74, "centre's_neighbours": [{"atoms": "Si2–N5", "group": "N(Si)(Si), which leaves", "length_ang": 1.793, "bond_order": 0.66, "charge": -1.32, "hydrogen_bonds_accepted": 0}, {"atoms": "Si2–N1", "group": "NH₂", "length_ang": 1.767, "bond_order": 0.73, "charge": -0.99, "hydrogen_bonds_accepted": 1, "angle_from_the_leaving_atom": 119}, {"atoms": "Si2–N3", "group": "NH₂", "length_ang": 1.773, "bond_order": 0.72, "charge": -0.98, "hydrogen_bonds_accepted": 1, "angle_from_the_leaving_atom": 116}, {"atoms": "Si2–N4", "group": "NH₂", "length_ang": 1.835, "bond_order": 0.61, "charge": -1.0, "hydrogen_bonds_accepted": 1, "angle_from_the_leaving_atom": 99}, {"atoms": "Si2–F8", "group": "F", "length_ang": 1.809, "bond_order": 0.39, "charge": -0.66, "hydrogen_bonds_accepted": 0, "angle_from_the_leaving_atom": 87}]}, {"point": "saddle 2", "what": "Between the two ends of its descents, Si2–N5 breaks.", "unstable_mode_per_cm": "71i", "that_mode_mostly_changes": ["Si2–N5"], "free_energy_at_25_C_kJ_per_mol": {"ωB97M-V": 85.8, "PBE0-D3(BJ)": 83.8, "r²SCAN-D4": 73.4, "LC-ωPBE-D3(BJ)": 98.9, "CCSD(T)": 88.2, "ωB97M-V in C-PCM": 86.9}, "energy_without_thermal_terms_by_ωB97M-V_kJ_per_mol": 14.7, "centre": "Si2", "centre's_charge": 1.82, "centre's_neighbours": [{"atoms": "Si2–N5", "group": "N(Si)(Si), which leaves", "length_ang": 2.794, "bond_order": 0.11, "charge": -1.38, "hydrogen_bonds_accepted": 1}, {"atoms": "Si2–N1", "group": "NH₂", "length_ang": 1.731, "bond_order": 0.76, "charge": -1.01, "hydrogen_bonds_accepted": 1, "angle_from_the_leaving_atom": 83}, {"atoms": "Si2–N3", "group": "NH₂", "length_ang": 1.734, "bond_order": 0.76, "charge": -1.0, "hydrogen_bonds_accepted": 1, "angle_from_the_leaving_atom": 81}, {"atoms": "Si2–N4", "group": "NH₂", "length_ang": 1.704, "bond_order": 0.84, "charge": -1.04, "hydrogen_bonds_accepted": 0, "angle_from_the_leaving_atom": 79}, {"atoms": "Si2–F8", "group": "F", "length_ang": 1.655, "bond_order": 0.56, "charge": -0.62, "hydrogen_bonds_accepted": 0, "angle_from_the_leaving_atom": 177}]}, {"point": "the products' complex", "molecules": "SiH₇N₃OF⁻ + Si₂H₇N + 2 H₂O", "free_energy_at_25_C_kJ_per_mol": {"ωB97M-V": 14.4, "PBE0-D3(BJ)": 16.0, "r²SCAN-D4": -0.2, "LC-ωPBE-D3(BJ)": 23.8, "CCSD(T)": 17.5, "ωB97M-V in C-PCM": 17.4}, "energy_without_thermal_terms_by_ωB97M-V_kJ_per_mol": -60.5, "centre": "Si2", "centre's_charge": 1.77, "centre's_neighbours": [{"atoms": "Si2–N5", "group": "NH(Si)(Si), which leaves", "length_ang": 3.662, "bond_order": 0, "charge": -1.21, "hydrogen_bonds_accepted": 0}, {"atoms": "Si2–N1", "group": "NH₂", "length_ang": 1.771, "bond_order": 0.7, "charge": -1.01, "hydrogen_bonds_accepted": 1}, {"atoms": "Si2–N3", "group": "NH₃", "length_ang": 2.154, "bond_order": 0.3, "charge": -0.77, "hydrogen_bonds_accepted": 0}, {"atoms": "Si2–N4", "group": "NH₂", "length_ang": 1.743, "bond_order": 0.76, "charge": -1.05, "hydrogen_bonds_accepted": 0}, {"atoms": "Si2–F8", "group": "F", "length_ang": 1.732, "bond_order": 0.47, "charge": -0.67, "hydrogen_bonds_accepted": 0}, {"atoms": "Si2–O9", "group": "O", "length_ang": 1.615, "bond_order": 0.89, "charge": -1.11, "hydrogen_bonds_accepted": 2}]}], "barrier": {"at_25_C_kJ_per_mol": {"ωB97M-V": 85.8, "PBE0-D3(BJ)": 83.8, "r²SCAN-D4": 73.4, "LC-ωPBE-D3(BJ)": 98.9, "CCSD(T)": 88.2, "ωB97M-V in C-PCM": 86.9}, "range_over_the_methods_kJ_per_mol": 25.5, "that_range_as_percent_of_ωB97M-V's_barrier": 30, "by_ωB97M-V_it_runs": "from the separate reactants to saddle 2", "its_parts_by_ωB97M-V_kJ_per_mol": {"energy_in_a_vacuum": -55.1, "the_continuum": 69.8, "zero_point_energy": 11.5, "thermal_enthalpy": -4.0, "minus_T_times_entropy": 63.7}, "the_same_rise_by_the_structures'_B3LYP-D4_kJ_per_mol": 99.0}, "rates": [{"celsius": 25, "barrier_by_ωB97M-V_kJ_per_mol": 85.8, "log10_of_the_rate_per_second_with_1_mol_per_L_of_etchant": {"ωB97M-V": -2.2, "PBE0-D3(BJ)": -1.9, "r²SCAN-D4": -0.1, "LC-ωPBE-D3(BJ)": -4.5, "CCSD(T)": -2.7, "ωB97M-V in C-PCM": -2.4}, "log10_of_the_dilute_rate_constant_from_the_separate_reactants_by_ωB97M-V_L_per_mol_s": -2.2}, {"celsius": 80, "barrier_by_ωB97M-V_kJ_per_mol": 97.3, "log10_of_the_rate_per_second_with_1_mol_per_L_of_etchant": {"ωB97M-V": -1.5, "PBE0-D3(BJ)": -1.2, "r²SCAN-D4": 0.3, "LC-ωPBE-D3(BJ)": -3.5, "CCSD(T)": -1.9, "ωB97M-V in C-PCM": -1.7}}], "net_reaction": {"about": "That bond's reaction with the neutral reagent, between separate molecules in the continuum with no explicit water, each at 1 mol/L but for water, which is pure. Against eight measured equilibria, ωB97M-V's net reactions are 28 kJ/mol (109%) too favourable for the four in which HF replaces a borate's OH, and 6 (47%) off on average for the rest. Against the NBS tables (Wagman et al., J. Phys. Chem. Ref. Data 11, Suppl. 2, 1982), ωB97M-V in SMD hydrates a lone HF 14 kJ/mol (43%) too weakly, and a water 4 kJ/mol (16%) too strongly, which by itself makes the side with HF too high.", "smiles": "F + N[Si](N)(N)N([SiH3])[SiH3] >> N[Si](N)(N)F + [SiH3]N[SiH3]", "free_energy_at_25_C_kJ_per_mol": {"ωB97M-V": -86.0, "PBE0-D3(BJ)": -80.4, "r²SCAN-D4": -90.2, "LC-ωPBE-D3(BJ)": -79.3, "CCSD(T)": -84.6, "ωB97M-V in C-PCM": -86.5}, "energy_without_thermal_terms_by_ωB97M-V_kJ_per_mol": -65.7}, "other_saddles_or_held_points": {"about": "These are the structures' own B3LYP-D4 energies, with no thermal terms, above the reactants' complex. None is on the paths above.", "list": [{"between": ["an adduct", "an adduct"], "is_a_saddle": true, "energy_kJ_per_mol": 17.6, "changing_bonds_ang": ["N–H 1.27", "O–H 1.25"]}, {"between": ["an adduct", "an adduct"], "is_a_saddle": true, "energy_kJ_per_mol": 35.8, "changing_bonds_ang": ["N–H 1.23", "O–H 1.30"]}, {"between": ["an adduct", "an adduct"], "is_a_saddle": true, "energy_kJ_per_mol": 39.9, "changing_bonds_ang": ["N–H 1.36", "O–H 1.17"]}, {"between": ["an adduct", "a side reaction's product"], "is_a_saddle": true, "energy_kJ_per_mol": 63.7, "changing_bonds_ang": ["Si–F 2.47", "N–Si 2.95"]}, {"between": ["an adduct", "an adduct"], "is_a_saddle": true, "energy_kJ_per_mol": 71.1, "changing_bonds_ang": ["Si–F 2.31"]}, {"between": ["the products' complex", "an adduct"], "is_a_saddle": true, "energy_kJ_per_mol": 75.1, "changing_bonds_ang": ["Si–N 2.84"]}, {"between": ["an adduct", "a side reaction's product"], "is_a_saddle": true, "energy_kJ_per_mol": 78.3, "changing_bonds_ang": ["Si–F 2.32", "N–Si 2.89"]}, {"between": ["the products' complex", "an adduct"], "is_a_saddle": true, "energy_kJ_per_mol": 80.2, "changing_bonds_ang": ["Si–N 2.66"]}, {"between": ["the reactants' complex", "an adduct"], "is_a_saddle": true, "energy_kJ_per_mol": 92.2, "changing_bonds_ang": ["Si–O 2.47", "N–H 1.11", "F–H 1.40", "O–H 1.04", "O–H 1.49"]}]}, "starts_in_the_search": 9036, "series": ["Si–N(SiH₃)₂, with NH₂ or OH on the centre, in which what changes is the number of OH groups on the centre", "Si–N(SiH₃)₂, with NH₂ or F on the centre, in which what changes is the number of F groups on the centre", "Si(NH₂)₃ bound to N, in which what changes is the group that leaves", "Si(NH₂)₃ bound to SiH₃ through a bridge, in which what changes is the bridge", "Si(NH₂)₃–N(SiH₃)₂ with each etchant"], "structures_ang": {"the separate cluster": ["N 1.807 -1.118 0.863", "Si 0.476 -0.040 0.820", "N 1.180 1.517 1.002", "N -0.638 -0.689 1.956", "N -0.447 0.081 -0.665", "Si -1.771 -1.019 -0.920", "Si 0.114 1.170 -1.901", "H 1.645 -2.122 0.871", "H 2.655 -0.896 0.346", "H 0.599 2.352 0.958", "H 1.931 1.647 1.678", "H -1.552 -0.261 2.090", "H -0.289 -1.055 2.839", "H -2.937 -0.713 -0.053", "H -2.219 -0.906 -2.331", "H -1.373 -2.428 -0.673", "H -0.627 0.890 -3.157", "H -0.118 2.595 -1.552", "H 1.563 0.993 -2.170"], "the reactants' complex": ["N -0.608 -1.781 0.725", "Si -0.655 -0.142 0.170", "N 0.858 0.640 0.101", "N -1.256 -0.271 -1.449", "N -1.633 0.844 1.236", "Si -2.661 0.071 2.405", "Si -1.571 2.574 1.048", "F 2.894 -0.769 -1.577", "O 1.843 -2.905 -0.428", "O 4.573 1.009 -0.746", "O 0.901 -0.763 -3.305", "H -1.379 -2.406 0.486", "H -0.321 -1.958 1.688", "H 1.254 1.040 0.949", "H 1.593 0.248 -0.495", "H -1.561 0.603 -1.880", "H -1.978 -0.974 -1.611", "H -3.581 -0.905 1.765", "H -3.472 1.112 3.083", "H -1.883 -0.657 3.440", "H -0.405 3.181 1.742", "H -2.803 3.178 1.613", "H -1.481 2.926 -0.391", "H 0.995 -2.560 -0.065", "H 2.267 -2.115 -0.850", "H 4.320 1.837 -1.180", "H 3.920 0.333 -1.085", "H 1.688 -0.755 -2.703", "H 0.140 -0.635 -2.688"], "saddle 1": ["N 0.219 -1.619 -0.667", "Si 0.031 -0.637 0.782", "N -1.264 -0.984 1.877", "N 1.439 -1.292 1.641", "N 0.605 1.031 0.695", "Si -0.504 2.360 0.658", "Si 2.313 1.307 0.696", "F -1.575 0.166 -0.367", "O -3.593 -1.462 -0.794", "O 1.536 -0.461 -2.779", "O -1.016 0.771 -2.917", "H -0.641 -1.803 -1.180", "H 0.696 -2.507 -0.510", "H -1.027 -1.189 2.845", "H -2.159 -0.511 1.804", "H 1.591 -2.300 1.605", "H 1.577 -0.988 2.604", "H -0.918 2.821 -0.691", "H 0.195 3.531 1.270", "H -1.710 2.135 1.490", "H 2.974 1.196 2.023", "H 3.046 0.452 -0.271", "H 2.532 2.714 0.250", "H -2.831 -0.855 -0.608", "H -3.568 -2.109 -0.074", "H 1.130 -0.873 -1.952", "H 2.263 0.090 -2.453", "H -1.241 0.577 -1.976", "H -0.098 0.437 -3.000"], "intermediate 1": ["N 0.274 0.714 -1.584", "Si 0.331 -0.083 -0.008", "N -0.368 0.607 1.468", "N -1.221 -0.991 -0.373", "N 1.427 -1.486 0.208", "Si 2.959 -1.208 0.969", "Si 0.967 -3.051 -0.351", "F 1.758 0.973 0.339", "O -1.392 2.967 -1.468", "O -3.259 0.842 -0.805", "O -1.219 3.221 1.305", "H 1.162 1.065 -1.938", "H -0.213 0.221 -2.331", "H -1.159 0.100 1.865", "H 0.306 0.792 2.210", "H -1.557 -1.621 0.356", "H -1.267 -1.504 -1.254", "H 3.981 -0.531 0.128", "H 2.859 -0.496 2.269", "H 3.543 -2.543 1.296", "H -0.092 -3.707 0.465", "H 2.151 -3.951 -0.315", "H 0.488 -3.037 -1.759", "H -1.359 3.207 -0.515", "H -0.762 2.192 -1.525", "H -2.531 0.171 -0.624", "H -0.940 2.252 1.353", "H -2.103 3.245 1.700", "H -2.764 1.639 -1.081"], "saddle 2": ["N 1.766 -0.193 0.486", "Si 0.895 1.259 0.127", "N 0.059 1.099 -1.383", "N 0.270 2.245 1.368", "N -1.285 -0.269 0.975", "Si -2.773 0.438 0.631", "Si -0.906 -1.035 2.428", "F 2.134 2.246 -0.352", "O -0.888 -2.290 -0.919", "O 0.865 -1.075 -2.884", "O 3.438 -0.827 -1.720", "H 2.305 -0.174 1.354", "H 1.217 -1.051 0.476", "H -0.932 0.869 -1.326", "H 0.158 1.922 -1.981", "H 0.817 3.025 1.722", "H -0.413 1.904 2.034", "H -2.871 0.797 -0.820", "H -3.070 1.717 1.359", "H -3.968 -0.429 0.902", "H 0.134 -2.094 2.253", "H -2.065 -1.724 3.089", "H -0.354 -0.131 3.492", "H -0.308 -1.939 -1.622", "H -1.013 -1.535 -0.273", "H 0.606 -0.237 -2.395", "H 0.534 -0.961 -3.787", "H 2.950 -0.575 -0.893", "H 2.697 -0.983 -2.340"], "the products' complex": ["N -1.514 2.353 -1.172", "Si -1.294 0.607 -0.969", "N -0.598 1.122 1.004", "N -2.519 -0.311 -0.136", "N 0.784 -1.942 0.643", "Si -0.430 -3.135 0.881", "Si 2.300 -1.750 1.428", "F -2.034 0.291 -2.503", "O 0.164 -0.009 -1.286", "O 2.305 1.244 -0.728", "O 0.990 3.506 -1.718", "H -2.166 2.602 -1.914", "H 0.555 -1.226 -0.094", "H 0.197 1.762 0.942", "H -1.286 1.553 1.626", "H -2.397 -0.637 0.818", "H -3.058 -0.983 -0.675", "H 0.186 -4.350 1.478", "H -1.063 -3.498 -0.413", "H -1.524 -2.711 1.800", "H 3.434 -1.718 0.465", "H 2.499 -2.895 2.354", "H 2.380 -0.496 2.228", "H 1.585 2.785 -1.409", "H 0.082 3.118 -1.566", "H 1.439 0.718 -0.950", "H -0.252 0.280 1.472", "H -1.764 2.890 -0.343", "H 2.999 0.834 -1.263"]}, "run_times": ["search by a learned potential (OrbMol-v2) plus a model of solvation (29 atoms): 899 s on 32 vCPUs (AMD EPYC).", "convergence of saddles, with the descents to their ends, by B3LYP-D4 in C-PCM water, in PySCF, 11 runs (29 atoms): 436 to 1,639 s each on 8 vCPUs (AMD EPYC, Intel Xeon).", "relaxation of the lowest candidates by B3LYP-D4 in C-PCM water, in PySCF, 4 runs (19 to 29 atoms): 196 to 571 s each on 8 vCPUs (AMD EPYC).", "vibrations by B3LYP-D4 in C-PCM water, in PySCF, 5 runs (29 atoms): 530 to 671 s each on 32 vCPUs (AMD EPYC, Intel Xeon).", "search by a learned potential (OrbMol-v2) plus a model of solvation, 3 runs (10 to 19 atoms): 122 to 350 s each on 16 vCPUs (AMD EPYC, Intel Xeon).", "vibrations by B3LYP-D4 in C-PCM water, in PySCF (19 atoms): 234 s on 16 vCPUs (AMD EPYC).", "relaxation of the lowest candidates by B3LYP-D4 in C-PCM water, in PySCF, 4 runs (2 to 11 atoms): 12 to 149 s each on 4 vCPUs (AMD EPYC, Intel Xeon).", "vibrations by B3LYP-D4 in C-PCM water, in PySCF, 4 runs (2 to 11 atoms): 7 to 154 s each on 4 vCPUs (AMD EPYC, Intel Xeon).", "search by a learned potential (OrbMol-v2) plus a model of solvation, 2 runs (2 to 10 atoms): 11 to 133 s each on 4 vCPUs (AMD EPYC).", "def2-TZVPD single points in PySCF, in four functionals in SMD water, and in ωB97M-V also in C-PCM and a vacuum, 10 runs (2 to 29 atoms): 11 to 1,252 s each on 4 vCPUs (AMD EPYC, Intel Xeon)."]}